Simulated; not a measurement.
{"material": "amorphous Si₉₄Ge₆ oxide", "family": "silicate glasses and oxynitrides", "design": {"base": "Si", "second": "Ge", "second_percent": 6, "third": null, "third_percent": 0, "fourth": null, "fourth_percent": 0, "nitrogen": 0}, "nominal_atomic_percent": {"Ge": 2.0, "O": 66.67, "Si": 31.33}, "method": "One cell of this glass, which learned potentials quenched from the melt and DFT then relaxed. One cell's values scatter about the glass's. Springs kept the hot anions from pairing. So fast a quench leaves more disorder than a real glass has, and the composition may really crystallise or unmix. VASP then calculated the cells in r²SCAN+rVV10 at one k-point, without spin. A cell counts as relaxed if no force is over 0.15 eV/Å. A learned potential proposes how the ions follow a strain or a field, and directions in which it slides are pinned. That can leave one cell's modulus a fifth too high. The moduli are Voigt's averages, an upper bound. Neighbours are counted within 1.32 times the cation's usual distance to its three nearest anions, and their means are over the cations. The mean bond length averages each kind of bond's median. The formation energy is from the elements' crystals and molecules, whose runs had their own cutoff and k-meshes, with no correction. The electrons' responses are plain r²SCAN's. The spectrum is of independent electrons on a finer mesh, with the empty bands raised by HSE06's shift. Tauc's line is fitted where α is 30,000 to 200,000 per cm, and no gap is given where it ends well below the cells' lowest transitions. The index is at 633 nm, from ε∞ in a finite field, with that spectrum's dispersion.", "check_against_measurements": {"summary": "Against measurements on dense films and bulk glasses of oxides and oxynitrides, this method's mean error, and its root-mean-square error in a change, were: density 1% low and 5% (45 cases); Young's modulus 18% low and 21% (29 cases); index 1% high and 3% (34 cases); dielectric constant κ 3% low and 37% (76 cases); Tauc gap 13% low and 23% (31 cases, and 1 with no value). Over amorphous materials of all sorts, they were 1% high and 2% for 50 bond lengths, and 1% high and 13% for 53 coordination numbers. No formation energy or thermal conductivity was compared.", "properties": {"density": {"bar": "met", "least_change_taken_as_resolved": "12%"}, "Young's modulus": {"bar": "missed, with an error in a change of 21% (23% among films), against a bar of 11% and 64% for predicting no change", "least_change_taken_as_resolved": "26%"}, "refractive index": {"bar": "missed, with an error in a change of 4.1% among films, against a bar of 3.5% and 19% for predicting no change", "least_change_taken_as_resolved": "7%"}, "dielectric constant κ": {"bar": "missed, with an error in a change of 37% (45% among films), against a bar of 15% and 90% for predicting no change", "least_change_taken_as_resolved": "57%"}, "Tauc gap": {"bar": "missed, with an error in a change of 23%, against a bar of 9% and 39% for predicting no change", "least_change_taken_as_resolved": "26%"}, "mean bond length": {"bar": "missed, with an error in a change of 2.7% among films, against a bar of 2% and 22% for predicting no change", "least_change_taken_as_resolved": "4%"}, "mean coordination number": {"bar": "missed, with an error in a change of 13% (15% among films), against a bar of 10% and 69% for predicting no change", "least_change_taken_as_resolved": "17%"}}}, "atoms_in_the_cell": {"Ge": 2, "O": 66, "Si": 31}, "density_g_per_cm3": 2.266, "youngs_modulus_gpa": 61.085, "mean_coordination": 4.0, "mean_bond_length_angstrom": 1.63, "formation_energy_ev_per_atom": -2.89, "static_dielectric_constant": 3.753, "refractive_index": 1.463, "tauc_gap_ev": 7.07, "bulk_modulus_gpa": 37.886, "shear_modulus_gpa": 24.806, "electronic_dielectric_constant": 2.118, "hse06_gap_between_levels_at_gamma_ev": 6.351, "failures": [], "structure_from_the_learned_potential": {"cubic_cell_side_angstrom": 11.506, "positions_angstrom": {"Ge": [[3.197, 5.256, 4.285], [0.559, 6.259, 4.232]], "O": [[5.6, 7.898, 0.24], [11.15, 3.916, 8.705], [8.001, 1.012, 0.793], [1.956, 9.851, 0.262], [6.948, 8.536, 4.076], [1.106, 9.378, 9.393], [8.073, 2.595, 2.842], [11.431, 9.674, 1.921], [5.565, 6.794, 2.71], [1.873, 4.99, 9.489], [7.861, 0.443, 7.434], [10.222, 1.688, 9.854], [2.925, 4.94, 2.585], [10.061, 8.953, 9.257], [1.721, 2.646, 8.114], [9.753, 8.117, 3.535], [10.476, 5.609, 4.094], [4.043, 2.776, 8.979], [8.999, 10.344, 2.127], [6.501, 7.183, 6.339], [3.404, 7.14, 1.343], [8.068, 8.257, 10.8], [1.517, 5.621, 0.402], [7.688, 3.793, 0.631], [2.619, 7.523, 10.337], [8.328, 1.495, 5.108], [10.082, 2.537, 0.84], [3.128, 0.395, 8.31], [0.856, 2.765, 10.737], [5.245, 0.634, 9.892], [7.476, 5.025, 7.446], [7.289, 9.718, 6.299], [0.381, 7.753, 5.083], [5.499, 2.895, 11.162], [6.566, 5.036, 10.013], [8.766, 3.9, 9.509], [0.274, 7.585, 7.687], [6.81, 10.171, 0.803], [7.616, 9.859, 8.915], [9.318, 2.546, 7.399], [2.476, 8.488, 6.429], [7.0, 0.224, 3.076], [8.235, 7.315, 8.361], [10.396, 0.526, 6.344], [0.112, 6.98, 10.158], [3.498, 7.018, 4.49], [0.167, 0.411, 0.352], [6.577, 2.765, 8.716], [3.484, 1.101, 4.055], [9.043, 6.805, 5.935], [1.193, 0.244, 4.935], [0.233, 9.896, 6.52], [5.871, 2.061, 4.539], [3.838, 2.046, 6.436], [4.14, 3.881, 4.699], [10.49, 10.509, 4.241], [1.841, 11.442, 2.362], [7.977, 6.156, 3.665], [5.424, 10.695, 7.813], [1.61, 5.12, 5.036], [2.876, 9.823, 4.161], [3.753, 9.857, 9.803], [4.85, 9.037, 5.556], [1.092, 6.823, 2.675], [5.32, 5.268, 0.724], [7.734, 7.833, 1.7]], "Si": [[8.486, 2.513, 1.26], [1.555, 6.274, 10.434], [4.302, 2.252, 4.899], [5.379, 2.238, 9.699], [4.372, 11.099, 8.978], [7.027, 10.6, 7.625], [6.381, 8.611, 5.575], [6.301, 4.278, 11.437], [2.392, 11.389, 3.887], [7.045, 7.306, 3.041], [4.957, 6.765, 1.202], [7.697, 11.195, 1.701], [11.098, 1.822, 11.248], [2.396, 9.159, 10.359], [0.949, 10.731, 1.201], [3.398, 8.562, 5.093], [1.094, 3.57, 9.306], [10.165, 9.599, 2.954], [7.289, 1.613, 3.888], [7.337, 4.209, 8.844], [9.337, 6.733, 4.331], [9.877, 2.946, 8.856], [8.499, 8.585, 9.304], [3.16, 1.967, 7.893], [2.21, 6.13, 1.745], [0.862, 8.426, 6.456], [8.962, 1.229, 6.55], [11.336, 11.062, 5.489], [11.484, 8.238, 9.138], [7.838, 6.549, 7.007], [7.044, 8.602, 0.464]]}}, "structure_relaxed_by_dft": {"cubic_cell_side_angstrom": 11.493, "positions_angstrom": {"Ge": [[3.205, 5.262, 4.289], [0.554, 6.243, 4.237]], "O": [[5.581, 7.895, 0.239], [11.138, 3.921, 8.69], [8.006, 1.011, 0.781], [1.957, 9.838, 0.265], [6.954, 8.532, 4.071], [1.114, 9.357, 9.38], [8.077, 2.59, 2.831], [11.42, 9.654, 1.919], [5.543, 6.799, 2.715], [1.879, 4.986, 9.459], [7.837, 0.465, 7.428], [10.207, 1.689, 9.831], [2.923, 4.928, 2.59], [10.055, 8.936, 9.241], [1.717, 2.644, 8.078], [9.742, 8.094, 3.521], [10.458, 5.585, 4.096], [4.028, 2.766, 8.977], [8.989, 10.326, 2.126], [6.484, 7.183, 6.328], [3.383, 7.139, 1.351], [8.059, 8.243, 10.787], [1.527, 5.591, 0.396], [7.677, 3.792, 0.629], [2.624, 7.506, 10.333], [8.326, 1.486, 5.095], [10.082, 2.544, 0.827], [3.121, 0.389, 8.298], [0.867, 2.751, 10.704], [5.231, 0.629, 9.89], [7.456, 5.019, 7.435], [7.294, 9.713, 6.296], [0.393, 7.751, 5.07], [5.481, 2.898, 11.161], [6.551, 5.037, 10.007], [8.756, 3.909, 9.497], [0.284, 7.558, 7.68], [6.803, 10.16, 0.795], [7.621, 9.859, 8.907], [9.301, 2.561, 7.382], [2.484, 8.48, 6.436], [6.994, 0.225, 3.062], [8.217, 7.311, 8.347], [10.375, 0.515, 6.354], [0.116, 6.967, 10.16], [3.498, 7.026, 4.487], [0.164, 0.405, 0.347], [6.564, 2.763, 8.721], [3.478, 1.105, 4.054], [9.027, 6.798, 5.926], [1.183, 0.248, 4.937], [0.235, 9.879, 6.526], [5.873, 2.062, 4.524], [3.86, 2.038, 6.432], [4.147, 3.881, 4.703], [10.478, 10.48, 4.247], [1.828, 11.437, 2.362], [7.953, 6.138, 3.663], [5.421, 10.68, 7.809], [1.618, 5.116, 5.046], [2.857, 9.819, 4.16], [3.753, 9.839, 9.793], [4.85, 9.054, 5.537], [1.073, 6.796, 2.668], [5.304, 5.269, 0.732], [7.716, 7.816, 1.695]], "Si": [[8.486, 2.515, 1.248], [1.56, 6.257, 10.42], [4.307, 2.253, 4.891], [5.365, 2.234, 9.702], [4.365, 11.083, 8.969], [7.025, 10.597, 7.619], [6.376, 8.614, 5.566], [6.287, 4.281, 11.433], [2.381, 11.385, 3.887], [7.03, 7.297, 3.041], [4.936, 6.767, 1.206], [7.694, 11.182, 1.689], [11.093, 1.817, 11.222], [2.399, 9.142, 10.353], [0.947, 10.715, 1.201], [3.394, 8.566, 5.091], [1.1, 3.566, 9.276], [10.155, 9.578, 2.954], [7.288, 1.61, 3.878], [7.322, 4.21, 8.837], [9.32, 6.714, 4.321], [9.864, 2.953, 8.839], [8.493, 8.575, 9.293], [3.157, 1.961, 7.876], [2.2, 6.112, 1.745], [0.868, 8.411, 6.453], [8.949, 1.235, 6.544], [11.319, 11.044, 5.495], [11.475, 8.217, 9.129], [7.82, 6.542, 6.994], [7.032, 8.589, 0.459]]}}, "run_times": ["melt and quench on the learned potential PET-MAD-S 1.6 (with VASP's single points, to correct its pressure), 4 runs (99 atoms): 4,880 to 6,709 s each on 4 vCPUs (AMD EPYC).", "r²SCAN+rVV10 relaxation in VASP, 6 runs (99 atoms): 425 to 861 s each on 16 vCPUs (AMD EPYC, Intel Xeon).", "r²SCAN response to a field in VASP, 4 runs (99 atoms): 891 to 2,569 s each on 16 vCPUs (AMD EPYC, Intel Xeon).", "r²SCAN response to a field in VASP (again, by damped steps, as the Born charges had missed their sum rule), 3 runs (99 atoms): 1,258 to 3,330 s each on 16 vCPUs (AMD EPYC, Intel Xeon).", "r²SCAN+rVV10 force constants in VASP, 4 runs (99 atoms): 1,137 to 1,455 s each on 16 vCPUs (AMD EPYC).", "r²SCAN+rVV10 elastic constants in VASP, 6 runs (99 atoms): 1,456 to 2,765 s each on 16 vCPUs (AMD EPYC, Intel Xeon).", "HSE06 levels in VASP, 4 runs (99 atoms): 141 to 207 s each on 16 vCPUs (AMD EPYC, Intel Xeon).", "r²SCAN optical spectrum in VASP, 4 runs (99 atoms): 385 to 886 s each on 16 vCPUs (AMD EPYC, Intel Xeon).", "melt and quench on the learned potential PET-MAD-S 1.6, 2 runs (99 atoms): 3,041 to 4,512 s each on 4 vCPUs (Intel Xeon)."]}